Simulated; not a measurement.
{"formula": "MgAl2Br8", "space_group": "C2/c", "property": "Bader charges", "method": {"name": "r²SCAN+rVV10, with Bader's analysis of the density", "program": "our DFT code", "known_error": "In our tests on over 100 crystals, our DFT code's and VASP's mean charges of an element differed by 0.01 e in the median, and by about 0.3 e at most, in perchlorates, where our DFT code's match a calculation with all the electrons."}, "notes": ["A Bader charge is not an oxidation state: in a salt it's usually smaller, and in an alloy it also counts how the atoms share the space.", "Our own script averages the atoms' charges, and gives any maximum of the density on a bond between two like atoms of a non-metal or metalloid to those atoms.", "The remaining notes are on the crystal's structure and ground state.", "The gap of a halide in r²SCAN+rVV10 is typically 25 to 35% too narrow, by our tests."], "caution": "The crystal's structure or ground state is in some doubt; see the notes after the results.", "structure": {"cell": {"a": 18.106, "b": 7.96, "c": 12.368, "beta": 131.67}, "sites": [["Mg", "4e", 0, -0.0073, 0.25], ["Al", "8f", 0.0881, 0.2547, 0.533], ["Br", "8f", 0.0729, 0.2327, 0.19], ["Br", "8f", 0.0898, 0.2547, 0.7239], ["Br", "8f", 0.1598, 0.0115, 0.5302], ["Br", "8f", 0.1661, 0.4887, 0.5514]], "relaxed_in": "r²SCAN+rVV10", "starting_structure": "a calculated one from the Alexandria database"}, "values": {"mean_charges_e": {"Mg": 1.71, "Al": 2.36, "Br": -0.8}, "mean_basin_volumes_Å3": {"Mg": 6.0, "Al": 5.3, "Br": 39.4}}, "ground_state": {"method": "r²SCAN+rVV10", "program": "our DFT code", "energy_above_hull_meV_per_atom": 0, "magnetic_order": "none"}, "notes_on_the_results": {"notes": ["The remaining notes are on the crystal's structure and ground state.", "The crystal's relaxation moved far from the starting structure."]}, "run_times": {"this_property": ["Our DFT code, r²SCAN+rVV10 single point with Bader charges (22 atoms, 60 k-points): 26 s on 16 vCPUs (Intel Xeon)."]}}